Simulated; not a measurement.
{"formula": "RbH2I", "space_group": "Pmmn", "property": "refractive index and optical absorption", "method": {"name": "r²SCAN+rVV10 by independent particles, moved to HSE06's gap, without excitons, local fields, phonons or spin–orbit coupling", "program": "dft", "known_error": "In our tests on 54 crystals with direct gaps over 1.2 eV, it missed the refractive index measured below the gap by 3% on average, while Abbe numbers were about a quarter too high, and absorption near the edge was often only half the measured."}, "notes": ["If p, d or f levels of I form a band edge, spin–orbit coupling mixes them, which can brighten a weak or forbidden transition, though not one that parity forbids.", "The onsets rest on HSE06's gap, which is too narrow in such halides, and leave out excitons, which lower a real edge and so take back part of that error. In our tests on five, that gap lay from 1.5 eV under the measured edge of absorption to 0.3 above it.", "The remaining notes are on the crystal's structure and ground state.", "The gap in r²SCAN+rVV10 is typically 20 to 30% too narrow, by our tests.", "With spin–orbit coupling a gap in r²SCAN+rVV10 is usually too narrow, so it needn't be nearer the real one than the gap without."], "caution": "Some of these results are doubtful; see the notes after them.", "values": {"refractive_index_at_long_wavelengths": 1.68, "electronic_permittivity": 2.83, "refractive_index_at_589_nm": 1.72, "refractive_index_at_589_nm_by_polarisation": {"along a": 1.69, "along b": 1.75, "along c": 1.71}, "birefringence_at_long_wavelengths": 0.055, "birefringence_at_589_nm": 0.061, "abbe_number": 29, "onset_of_direct_absorption_at_1_per_μm_eV": 5.74, "onset_above_band_gap_eV": 0.15, "onset_of_direct_absorption_at_10_per_μm_eV": 5.99, "direct_absorption_at_589_nm_per_μm": 0, "efficiency_of_an_ideal_solar_cell_0.5_μm_thick_by_direct_absorption_percent": 0.0}, "structure": {"origin_choice": 2, "cell": {"a": 5.085, "b": 5.403, "c": 7.819}, "sites": [["Rb", "2a", 0.25, 0.25, 0.2451], ["H", "4e", 0.25, 0.6808, 0.5343], ["I", "2a", 0.25, 0.25, 0.7833]], "relaxed_in": "r²SCAN+rVV10", "starting_structure": "a calculated one from the Alexandria database"}, "ground_state": {"method": "r²SCAN+rVV10", "program": "dft", "energy_above_hull_meV_per_atom": 28, "magnetic_order": "none"}, "notes_on_the_results": {"notes": ["Every transition is moved up by 0.65 eV, which makes the least direct gap 5.59 eV, as in HSE06. That is also its band gap.", "The transition across r²SCAN+rVV10's least direct gap, at Γ, is forbidden or nearly so: its Kane energy 2|p|²/m is under 0.01 eV. The first transition at that point whose mean Kane energy is 1 eV or more lies 0.18 eV higher.", "The polarisations' onsets lie close together: their spread, from where one reaches 1 per μm to where all do, is 0.07 eV.", "Up to 13 eV, the mean ε₂, smoothed by 0.1 eV, has peaks of 4.7 at 6.6 eV, 3.7 at 8.3 eV and 3.7 at 8.9 eV.", "Spin–orbit coupling, which is left out, narrows the least direct gap by 0.28 eV, and may move the onsets by as much.", "The remaining notes are on the crystal's structure and ground state.", "The crystal's strongest bonds, judged by their lengths, formed layers before its relaxation, and now form a three-dimensional network."]}, "run_times": {"this_property": ["HSE06 single point with band energies (8 atoms, 24 k-points, bands at 7 k-points): 14 s on 16 vCPUs (Intel Xeon).", "r²SCAN+rVV10 single point with independent-particle optics (8 atoms, 90 k-points, 68 bands, k·p interpolation between the k-points): 47 s on 4 vCPUs (Intel Xeon).", "r²SCAN+rVV10 single point with independent-particle optics (8 atoms, 90 k-points, 1 k-point for the optics, 23 empty bands): 26 s on 4 vCPUs (Intel Xeon).", "Together these used 8.6 vCPU-minutes."]}}